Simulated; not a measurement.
{"series": "Guests making the same hops into vacancies of amorphous Cu₅₀Ta₅₀, in which only the guest changes", "guest": "Ga", "host": "amorphous Cu₅₀Ta₅₀", "what": "One Ga atom on a site of Cu or Ta, hopping into a vacancy of that site's element beside it. A real glass needn't diffuse by vacancies, which can close up, above all when it's warm.", "method": "Plane-wave PAW DFT in our DFT code, in neutral cells at the host's own lattice, with a Gaussian smearing of 0.1 eV and no vibrational terms. r²SCAN relaxed the atoms to about 0.025 eV/Å, and ran climbing-image elastic bands to 0.06, at the one k-point (¼, ¼, ¼) and without the program's default test that a top has only one unstable direction. Its energies are single points with a search for lower electronic states, on a shifted 2×2×2 mesh, with a smooth cutoff centred on 510 eV, and are extrapolated to no smearing. PBEsol and RPBE have the same structures, scaled to the host's volume in that functional, with no relaxation or search of their own, so a very low barrier can come out negative. They start from r²SCAN's state, or for a foreign guest from V to Ni afresh, with a moment on it.", "search": "The learned potential PET-MAD-S 1.6 tried 24 random vacancies, each with up to three of its nearest like atoms. 12 stayed open at both ends of a hop with a barrier, and each took its easiest such hop. r²SCAN ran 10 of them for the host's own atom, and these are among those that it confirmed. So they aren't a fair sample of all its sites, and probably favour that atom over a guest. A guest starts from that atom's band. The potential also relaxed three bowed paths for it, and r²SCAN ran the lowest that went another way, if that was about as low. Other neighbours' hops, and the vacancy's way back round the guest, weren't tried.", "definitions": "The substitution energy is that of exchanging a host atom for the guest, with both elements as reservoirs. It and the binding count from any lower state to which the host relaxed once its atom was put back (host_settled_by_eV). A vacancy's formation energy is against its own element too. The binding is positive where the guest makes the vacancy cheaper to form. The barrier is the path's top over its start. The activation over the host's own atom is the guest's barrier, less that atom's on the same hop and less the binding. An element's reference is its crystal, relaxed in each functional: orthorhombic (α) Ga; face-centred cubic Cu; body-centred cubic Ta. A rate is (kT/h) exp(−barrier/kT), with that prefactor assumed, for a guest that is already at the start. It ignores the hop back, and so is no rate of diffusion. Neighbours lie within 0.45 Å of the sum of the two covalent radii. Charges and volumes are Bader's, and are null where the program warned of unstable basins at or beside the guest, and for Be, whose charges proved erratic. Moments are Hirshfeld's, and in a host that is otherwise no magnet a small one on the cell alone may be an artefact. atoms_near lists those within 3.6 Å of the guest, by their x, y and z from it in Å. band is at the one k-point, and gives each image's distance of the guest from its start in Å, and its energy in eV. Of the other bands, an unfinished one was usually stopped as too high, so its top is no saddle, and one to no well ends under 0.05 eV below its top. band's_warnings are the program's own codes. estimated_change_at_a_relaxed_volume_eV comes from the pressures and the bulk modulus, and isn't included in any value.", "lab_check": "This missed its check. In 14 cases in glasses of metals alone, changes between guests in the main method's mean activation over the host's own atom were set against those in measured activation energies of diffusion (Hahn et al., 1987; Dörner and Mehrer, 1991; Sharma et al., 1994; Faupel et al., 2003). They were off by a mean of 0.28 eV, or 99% of their measured size, and 3 of the 6 over 0.3 eV had the right sign. No barrier, binding, substitution energy or vacancy's energy was checked by itself.", "known_errors": "Sites differ, and one guest's barriers in one host scatter by a median 60% of their mean. A missed path leaves a barrier too high. Twice as many bowed paths from another seed moved 48 barriers by a mean of 0.000 eV (0.0% of their mean size). Going from the one k-point to the mesh moved 1309 barriers of voids and vacancies by a mean of 0.05 eV (5% of their mean size), and a 3×3×3 mesh then moved 16 voids' barriers by a mean of 0.02 eV (1% of their mean size). VASP's r²SCAN, on the same structures, differed from 23 barriers by a mean of 0.005 eV (0.5% of their mean size). The test of a top's order left 13 voids' barriers unchanged, 12 of them in metallic glasses. Three more, in trial cells of nitrides, gave no comparison, as the repeat found a lower start. No larger cell was tried.", "the_host": {"cells": "3 periodic cells with no surface, chosen from four or five for a low energy and no strong Bragg peak, though so small a cell can be partly ordered or demixed. Learned potentials quenched them from the melt (NEP89, under 1 GPa, at about 2 K/ps; PET-MAD-S 1.6 at about 50 K/ps). The learned PET-MAD-S 1.6 annealed each briefly and kept whichever of 550 or more local disturbances, swaps of unlike atoms among them, lowered it, and r²SCAN relaxed it to about zero stress. Such a glass can still settle further, and a deposited film can be more porous, less pure or crystalline.", "atoms_in_a_cell": {"Cu": 50, "Ta": 50}, "in_r²SCAN_without_spin": {"density_g_cm3": 13.54, "one_cell's_rough_bulk_modulus_GPa": 190, "states_at_the_Fermi_level_per_eV_and_atom": 0.66}}, "over_the_hops": {"on_Cu_sites": {"substitution_energy_eV": {"count": 2, "mean": {"r²SCAN": -0.61, "PBEsol": -0.57, "RPBE": -0.48}, "r²SCAN's_range": [-0.64, -0.57], "r²SCAN's_standard_error": 0.03, "methods'_agreement_beyond_0.05_eV": {"on_each_member's_sign": {"agree": 2, "disagree": 0}, "on_each_pair's_order": {"agree": 0, "disagree": 0, "too_close_to_tell": 1}}}, "binding_to_the_vacancy_eV": {"count": 2, "mean": {"r²SCAN": 0.19, "PBEsol": 0.17, "RPBE": 0.16}, "r²SCAN's_range": [0.13, 0.24], "r²SCAN's_standard_error": 0.06, "methods'_agreement_beyond_0.05_eV": {"on_each_member's_sign": {"agree": 2, "disagree": 0}, "on_each_pair's_order": {"agree": 1, "disagree": 0}}}, "barrier_eV": {"count": 2, "mean": {"r²SCAN": 0.71, "PBEsol": 0.63, "RPBE": 0.52}, "r²SCAN's_range": [0.11, 1.31], "r²SCAN's_standard_error": 0.6, "methods'_agreement_beyond_0.05_eV": {"on_each_member's_sign": {"agree": 1, "disagree": 0, "too_close_to_tell": 1}, "on_each_pair's_order": {"agree": 1, "disagree": 0}}}, "activation_over_the_host's_own_atom_eV": {"count": 2, "mean": {"r²SCAN": -0.25, "PBEsol": -0.27, "RPBE": -0.24}, "r²SCAN's_range": [-0.54, 0.04], "r²SCAN's_standard_error": 0.29, "methods'_agreement_beyond_0.05_eV": {"on_each_member's_sign": {"agree": 1, "disagree": 0, "too_close_to_tell": 1}, "on_each_pair's_order": {"agree": 1, "disagree": 0}}}}, "on_Ta_sites": {"substitution_energy_eV": {"count": 2, "mean": {"r²SCAN": -0.27, "PBEsol": -0.29, "RPBE": -0.2}, "r²SCAN's_range": [-0.7, 0.15], "r²SCAN's_standard_error": 0.42, "methods'_agreement_beyond_0.05_eV": {"on_each_member's_sign": {"agree": 2, "disagree": 0}, "on_each_pair's_order": {"agree": 1, "disagree": 0}}}, "binding_to_the_vacancy_eV": {"count": 2, "mean": {"r²SCAN": -0.08, "PBEsol": -0.05, "RPBE": 0.0}, "r²SCAN's_range": [-0.13, -0.02], "r²SCAN's_standard_error": 0.05, "methods'_agreement_beyond_0.05_eV": {"on_each_member's_sign": {"agree": 0, "disagree": 0, "too_close_to_tell": 2}, "on_each_pair's_order": {"agree": 0, "disagree": 0, "too_close_to_tell": 1}}}, "barrier_eV": {"count": 2, "mean": {"r²SCAN": 0.26, "PBEsol": 0.22, "RPBE": 0.23}, "r²SCAN's_range": [0.22, 0.31], "r²SCAN's_standard_error": 0.05, "methods'_agreement_beyond_0.05_eV": {"on_each_member's_sign": {"agree": 2, "disagree": 0}, "on_each_pair's_order": {"agree": 0, "disagree": 0, "too_close_to_tell": 1}}}, "activation_over_the_host's_own_atom_eV": {"count": 2, "mean": {"r²SCAN": -0.08, "PBEsol": -0.11, "RPBE": -0.17}, "r²SCAN's_range": [-0.29, 0.13], "r²SCAN's_standard_error": 0.21, "methods'_agreement_beyond_0.05_eV": {"on_each_member's_sign": {"agree": 2, "disagree": 0}, "on_each_pair's_order": {"agree": 1, "disagree": 0}}}}}, "hops": [{"hop": 1, "cell": 1, "between_sites_of": "Cu", "barrier_eV": {"r²SCAN": 0.11, "PBEsol": 0.05, "RPBE": -0.05}, "end_over_start_eV": {"r²SCAN": -0.49, "PBEsol": -0.44, "RPBE": -0.5}, "substitution_energy_eV": {"r²SCAN": -0.64, "PBEsol": -0.6, "RPBE": -0.49}, "binding_to_the_vacancy_eV": {"r²SCAN": 0.24, "PBEsol": 0.23, "RPBE": 0.23}, "activation_over_the_host's_own_atom_eV": {"r²SCAN": -0.54, "PBEsol": -0.54, "RPBE": -0.49}, "barrier_of_the_host's_own_atom_eV": {"r²SCAN": 0.41, "PBEsol": 0.36, "RPBE": 0.22}, "vacancy's_formation_energy_with_no_guest_eV": {"r²SCAN": 1.81, "PBEsol": 1.83, "RPBE": 1.63}, "log10_of_the_hop's_rate_per_s": {"100 °C": {"r²SCAN": 11.4, "PBEsol": 12.2, "RPBE": 12.9, "spread": 1.5}, "400 °C": {"r²SCAN": 12.3, "PBEsol": 12.7, "RPBE": 13.1, "spread": 0.8}}, "in_r²SCAN": {"with_no_vacancy": {"distance_from_the_site_Å": 0.1, "neighbours": {"Cu": {"count": 4, "shortest_Å": 2.41, "mean_Å": 2.51}, "Ta": {"count": 8, "shortest_Å": 2.73, "mean_Å": 2.97}}, "charge_e": null, "moment_μB": 0.0}, "at_the_start": {"neighbours": {"Cu": {"count": 3, "shortest_Å": 2.47, "mean_Å": 2.57}, "Ta": {"count": 8, "shortest_Å": 2.71, "mean_Å": 2.9}}, "charge_e": null, "moment_μB": 0.0, "atoms_near": "Cu -1.37 0.98 -1.80; Cu -1.38 2.20 0.24; Cu 0.79 0.39 -2.49; Ta 1.52 -1.94 -1.13; Ta -0.96 0.73 2.50; Ta 2.29 0.66 1.44; Ta -2.77 -0.21 0.64; Ta 0.87 -1.80 2.04; Ta -1.44 -1.82 -1.79; Ta 1.10 2.61 -0.91; Cu 0.61 2.63 1.64; Ta 3.12 0.41 -1.09"}, "at_the_top": {"neighbours": {"Cu": {"count": 2, "shortest_Å": 2.56, "mean_Å": 2.77}, "Ta": {"count": 7, "shortest_Å": 2.66, "mean_Å": 2.84}}, "charge_e": -0.54, "volume_Å³": 17.4, "moment_μB": 0.0, "atoms_near": "Cu -1.07 1.35 -1.89; Ta 1.86 -1.24 -1.44; Ta -2.64 0.42 0.44; Ta -0.73 1.37 2.26; Ta 1.51 -1.31 1.92; Ta -1.23 -1.34 -2.12; Cu -1.13 2.75 0.01; Ta 2.50 1.25 1.07; Cu 1.07 1.00 -2.80; Ta 0.18 -3.22 -0.29; Ta 1.26 3.10 -1.20"}, "moving_most_across_the_top": "the guest", "at_the_end": {"neighbours": {"Ta": {"count": 9, "shortest_Å": 2.63, "mean_Å": 2.8}}, "charge_e": -0.92, "volume_Å³": 18.2, "moment_μB": 0.0}, "jump_Å": 1.99, "neighbours_left_behind": 6, "other_atoms_that_moved_over_1_Å": [], "band": [[0.0, 0.0], [0.3, 0.09], [0.7, 0.13], [1.0, 0.07], [1.4, -0.15], [1.8, -0.37], [2.0, -0.42]], "moved_with_spin": false, "rise_in_the_cell's_pressure_from_start_to_top_GPa": 0.15, "estimated_change_at_a_relaxed_volume_eV": {"barrier": 0.0}}}, {"hop": 2, "cell": 1, "between_sites_of": "Ta", "barrier_eV": {"r²SCAN": 0.31, "PBEsol": 0.24, "RPBE": 0.22}, "end_over_start_eV": {"r²SCAN": 0.02, "PBEsol": 0.02, "RPBE": 0.02}, "substitution_energy_eV": {"r²SCAN": 0.15, "PBEsol": 0.12, "RPBE": 0.18}, "binding_to_the_vacancy_eV": {"r²SCAN": -0.02, "PBEsol": -0.01, "RPBE": 0.02}, "activation_over_the_host's_own_atom_eV": {"r²SCAN": -0.29, "PBEsol": -0.32, "RPBE": -0.41}, "barrier_of_the_host's_own_atom_eV": {"r²SCAN": 0.62, "PBEsol": 0.58, "RPBE": 0.61}, "vacancy's_formation_energy_with_no_guest_eV": {"r²SCAN": 2.24, "PBEsol": 2.27, "RPBE": 2.0}, "log10_of_the_hop's_rate_per_s": {"100 °C": {"r²SCAN": 8.7, "PBEsol": 9.6, "RPBE": 9.9, "spread": 1.2}, "400 °C": {"r²SCAN": 10.8, "PBEsol": 11.3, "RPBE": 11.5, "spread": 0.7}}, "in_r²SCAN": {"with_no_vacancy": {"distance_from_the_site_Å": 0.2, "neighbours": {"Cu": {"count": 4, "shortest_Å": 2.57, "mean_Å": 2.71}, "Ta": {"count": 9, "shortest_Å": 2.61, "mean_Å": 2.99}}, "charge_e": -0.36, "volume_Å³": 15.9, "moment_μB": 0.0}, "at_the_start": {"neighbours": {"Cu": {"count": 4, "shortest_Å": 2.58, "mean_Å": 2.65}, "Ta": {"count": 7, "shortest_Å": 2.83, "mean_Å": 3.05}}, "charge_e": -0.12, "volume_Å³": 17.5, "moment_μB": 0.0, "atoms_near": "Cu 0.96 -1.96 1.37; Cu -0.08 -0.75 -2.55; Cu -0.93 -0.72 2.39; Cu 0.05 1.59 -2.19; Ta 1.50 2.39 0.19; Ta -2.86 0.53 0.75; Ta -2.42 0.40 -1.80; Ta 1.92 -2.14 -1.09; Ta -1.29 2.82 -0.14; Ta -0.64 1.99 2.31; Ta 1.57 0.30 2.71; Ta 2.61 0.69 -2.12; Ta 3.47 0.14 0.60"}, "at_the_top": {"neighbours": {"Cu": {"count": 3, "shortest_Å": 2.47, "mean_Å": 2.53}, "Ta": {"count": 4, "shortest_Å": 2.83, "mean_Å": 2.96}}, "charge_e": 0.04, "volume_Å³": 17.5, "moment_μB": 0.0, "atoms_near": "Cu 0.51 0.11 -2.42; Cu 1.57 -1.11 1.62; Cu -0.33 0.14 2.58; Ta -1.89 1.33 -1.62; Ta -2.27 1.39 0.97; Ta 2.50 -1.26 -0.83; Cu 0.63 2.41 -1.96; Ta 0.39 -3.23 0.18; Cu -0.51 -2.30 2.46; Cu -2.57 -0.85 2.31; Ta -3.36 -0.98 -0.69"}, "moving_most_across_the_top": "the guest", "at_the_end": {"neighbours": {"Cu": {"count": 3, "shortest_Å": 2.56, "mean_Å": 2.67}, "Ta": {"count": 6, "shortest_Å": 2.77, "mean_Å": 2.96}}, "charge_e": -0.11, "volume_Å³": 17.1, "moment_μB": 0.0}, "jump_Å": 2.06, "neighbours_left_behind": 6, "other_atoms_that_moved_over_1_Å": [], "band": [[0.0, 0.0], [0.3, 0.05], [0.6, 0.18], [1.1, 0.29], [1.5, 0.17], [1.8, 0.04], [2.1, -0.03]], "moved_with_spin": false, "rise_in_the_cell's_pressure_from_start_to_top_GPa": 0.04, "estimated_change_at_a_relaxed_volume_eV": {"barrier": 0.0}}}, {"hop": 3, "cell": 2, "between_sites_of": "Ta", "barrier_eV": {"r²SCAN": 0.22, "PBEsol": 0.19, "RPBE": 0.24}, "end_over_start_eV": {"r²SCAN": 0.03, "PBEsol": 0.05, "RPBE": 0.05}, "substitution_energy_eV": {"r²SCAN": -0.7, "PBEsol": -0.69, "RPBE": -0.59}, "binding_to_the_vacancy_eV": {"r²SCAN": -0.13, "PBEsol": -0.09, "RPBE": -0.03}, "activation_over_the_host's_own_atom_eV": {"r²SCAN": 0.13, "PBEsol": 0.1, "RPBE": 0.07}, "barrier_of_the_host's_own_atom_eV": {"r²SCAN": 0.22, "PBEsol": 0.18, "RPBE": 0.2}, "vacancy's_formation_energy_with_no_guest_eV": {"r²SCAN": 2.41, "PBEsol": 2.34, "RPBE": 2.19}, "log10_of_the_hop's_rate_per_s": {"100 °C": {"r²SCAN": 10.0, "PBEsol": 10.3, "RPBE": 9.6, "spread": 0.7}, "400 °C": {"r²SCAN": 11.5, "PBEsol": 11.7, "RPBE": 11.3, "spread": 0.4}}, "in_r²SCAN": {"with_no_vacancy": {"distance_from_the_site_Å": 0.3, "neighbours": {"Cu": {"count": 5, "shortest_Å": 2.41, "mean_Å": 2.65}, "Ta": {"count": 6, "shortest_Å": 2.74, "mean_Å": 2.82}}, "charge_e": -0.34, "volume_Å³": 15.2, "moment_μB": 0.0}, "at_the_start": {"neighbours": {"Cu": {"count": 5, "shortest_Å": 2.47, "mean_Å": 2.64}, "Ta": {"count": 5, "shortest_Å": 2.82, "mean_Å": 2.86}}, "charge_e": -0.14, "volume_Å³": 16.1, "moment_μB": 0.0, "atoms_near": "Cu 0.71 -1.38 1.93; Cu 0.72 1.07 2.18; Cu -1.93 1.70 -0.58; Cu 2.23 0.74 -1.21; Ta -0.46 -2.78 -0.18; Ta -2.07 -0.59 -1.83; Ta 0.63 -1.38 -2.43; Ta 0.59 2.81 0.04; Ta 0.12 1.48 -2.48; Cu -1.58 1.73 1.74; Cu 2.95 -0.85 0.91; Cu 2.82 1.61 1.03"}, "at_the_top": {"neighbours": {"Cu": {"count": 4, "shortest_Å": 2.46, "mean_Å": 2.52}, "Ta": {"count": 5, "shortest_Å": 2.71, "mean_Å": 3.01}}, "charge_e": -0.03, "volume_Å³": 16.6, "moment_μB": 0.0, "atoms_near": "Cu 1.59 -1.21 1.44; Cu -1.12 1.94 -1.09; Cu -0.70 2.12 1.24; Cu 1.53 1.23 1.70; Ta -1.25 -0.38 -2.37; Ta 0.38 -2.66 -0.64; Ta -2.41 -1.91 -0.27; Ta -0.79 -2.32 2.08; Ta 1.42 2.95 -0.44; Ta 1.44 -1.17 -2.82; Ta -3.41 0.82 -0.09; Ta 0.94 1.67 -2.97; Cu 3.04 0.94 -1.67"}, "moving_most_across_the_top": "the guest", "at_the_end": {"neighbours": {"Cu": {"count": 4, "shortest_Å": 2.41, "mean_Å": 2.61}, "Ta": {"count": 7, "shortest_Å": 2.75, "mean_Å": 2.99}}, "charge_e": -0.08, "volume_Å³": 16.0, "moment_μB": 0.0}, "jump_Å": 2.14, "neighbours_left_behind": 4, "other_atoms_that_moved_over_1_Å": [], "band": [[0.0, 0.0], [0.3, 0.04], [0.6, 0.13], [1.0, 0.19], [1.2, 0.16], [1.9, -0.04], [2.1, -0.08]], "moved_with_spin": false, "rise_in_the_cell's_pressure_from_start_to_top_GPa": -0.04, "estimated_change_at_a_relaxed_volume_eV": {"barrier": 0.0}}}, {"hop": 4, "cell": 3, "between_sites_of": "Cu", "barrier_eV": {"r²SCAN": 1.31, "PBEsol": 1.2, "RPBE": 1.08}, "end_over_start_eV": {"r²SCAN": 0.41, "PBEsol": 0.38, "RPBE": 0.27}, "substitution_energy_eV": {"r²SCAN": -0.57, "PBEsol": -0.53, "RPBE": -0.46}, "binding_to_the_vacancy_eV": {"r²SCAN": 0.13, "PBEsol": 0.11, "RPBE": 0.1}, "activation_over_the_host's_own_atom_eV": {"r²SCAN": 0.04, "PBEsol": 0.0, "RPBE": 0.01}, "barrier_of_the_host's_own_atom_eV": {"r²SCAN": 1.14, "PBEsol": 1.1, "RPBE": 0.97}, "vacancy's_formation_energy_with_no_guest_eV": {"r²SCAN": 0.45, "PBEsol": 0.48, "RPBE": 0.47}, "log10_of_the_hop's_rate_per_s": {"100 °C": {"r²SCAN": -4.8, "PBEsol": -3.3, "RPBE": -1.7, "spread": 3.1}, "400 °C": {"r²SCAN": 3.3, "PBEsol": 4.2, "RPBE": 5.0, "spread": 1.7}}, "in_r²SCAN": {"with_no_vacancy": {"distance_from_the_site_Å": 0.1, "neighbours": {"Cu": {"count": 5, "shortest_Å": 2.37, "mean_Å": 2.59}, "Ta": {"count": 6, "shortest_Å": 2.61, "mean_Å": 2.79}}, "charge_e": -0.49, "volume_Å³": 14.5, "moment_μB": 0.0}, "at_the_start": {"neighbours": {"Cu": {"count": 5, "shortest_Å": 2.36, "mean_Å": 2.57}, "Ta": {"count": 6, "shortest_Å": 2.6, "mean_Å": 2.77}}, "charge_e": -0.57, "volume_Å³": 14.8, "moment_μB": 0.0, "atoms_near": "Cu -0.70 0.58 -2.18; Cu 1.25 1.44 1.60; Cu 1.30 1.98 -0.87; Ta 1.64 -1.48 1.38; Cu -1.13 -2.17 0.92; Ta -1.30 0.16 2.28; Ta 1.37 -1.02 -2.03; Ta -2.67 -0.08 -0.59; Ta -1.20 2.48 -0.11; Cu -1.09 -2.19 -1.51; Ta 3.25 0.30 -0.08; Cu 0.86 -0.15 3.44"}, "at_the_top": {"neighbours": {"Cu": {"count": 3, "shortest_Å": 2.32, "mean_Å": 2.37}, "Ta": {"count": 5, "shortest_Å": 2.55, "mean_Å": 2.85}}, "charge_e": -0.27, "volume_Å³": 15.8, "moment_μB": 0.0, "atoms_near": "Cu -1.38 -1.18 1.44; Cu -1.67 -1.17 -1.16; Cu -0.67 1.83 -1.48; Ta 1.70 0.80 -1.72; Ta 1.56 -0.09 2.07; Ta -2.73 1.08 -0.10; Ta -1.19 1.25 2.37; Cu -0.34 -0.36 -3.06; Ta 2.98 -1.17 -0.21; Cu 1.28 3.18 -0.34; Ta 0.47 -3.26 1.10; Cu 1.21 2.66 2.10"}, "moving_most_across_the_top": "the guest", "at_the_end": {"neighbours": {"Cu": {"count": 2, "shortest_Å": 2.37, "mean_Å": 2.4}, "Ta": {"count": 6, "shortest_Å": 2.61, "mean_Å": 2.73}}, "charge_e": -0.63, "volume_Å³": 16.5, "moment_μB": 0.0}, "jump_Å": 2.89, "neighbours_left_behind": 7, "other_atoms_that_moved_over_1_Å": [], "band": [[0.0, 0.0], [0.1, 0.18], [0.7, 0.95], [1.3, 1.32], [1.9, 1.12], [2.4, 0.76], [2.7, 0.56], [2.9, 0.51]], "moved_with_spin": false, "rise_in_the_cell's_pressure_from_start_to_top_GPa": 0.42, "estimated_change_at_a_relaxed_volume_eV": {"barrier": 0.01}}}], "run_times": ["r²SCAN relaxations and elastic bands in our DFT code, for a hop into a vacancy, 3 runs (99 atoms): 32 to 36 s each on one H200.", "searches for lower electronic states, and single points in r²SCAN, PBEsol and RPBE, in our DFT code, 6 runs (99 to 100 atoms): 49 to 163 s each on one H200.", "a search for paths on the learned potential PET-MAD-S 1.6, 4 runs (99 atoms): 307 to 820 s each on 4 vCPUs (AMD EPYC, Intel Xeon).", "r²SCAN relaxations and elastic bands in our DFT code, for a hop into a vacancy, 5 runs (99 atoms): 27 to 32 s each on one H100.", "searches for lower electronic states, and single points in r²SCAN, PBEsol and RPBE, in our DFT code, 9 runs (99 to 100 atoms): 53 to 177 s each on one H100.", "r²SCAN relaxations in our DFT code, of a guest on the host's site, 4 runs (100 atoms): 256 to 351 s each on 8 vCPUs (AMD EPYC 9755, Intel Xeon).", "r²SCAN relaxation of an element's crystal in our DFT code, 3 runs (1 to 4 atoms): 9 to 23 s each on 8 vCPUs (AMD EPYC).", "PBEsol relaxation of an element's crystal in our DFT code, 3 runs (1 to 4 atoms): 7 to 18 s each on 8 vCPUs (AMD EPYC).", "RPBE relaxation of an element's crystal in our DFT code, 3 runs (1 to 4 atoms): 8 to 18 s each on 8 vCPUs (AMD EPYC)."]}